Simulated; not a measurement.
{"formula": "Sr2ZnReO6", "space_group": "I4/m", "property": "magnetic ground state among collinear orders", "method": {"name": "r²SCAN", "program": "dft", "known_error": "On oxides and halides that come out as metals without a U in our tests, it told rightly whether a magnet has a net moment or is an antiferromagnet in 25 of 44, and gave moments to 32 of 38 that have no magnetic order. Its competing phases and elements may have used one too. Put on one zero, their energies agreed within 0.13 meV per atom in nine of ten, but about one magnetic run in fifty ended in another state."}, "notes": ["The moments are spins alone, and a site's is that within a sphere whose radius is about 0.4 of its atom's shortest bond. That holds only a third to three quarters of a 4d or 5d ion's spin.", "A label such as O1 counts that element's sites, in the structure's order.", "The values with spin–orbit coupling rest on a further run, with no atom moved and the spins started along c. All the others leave it out.", "The polarisation is averaged over about 0.1 eV.", "Without a U, r²SCAN can turn an insulating oxide or halide with moments into a metal.", "The magnetic orders were compared without spin–orbit coupling, which is strong on Re, and can change which is lowest.", "r²SCAN can give a metal moments that are too large, or that the real one lacks, and can choose the wrong order."], "caution": "Some of these results are doubtful; see the notes after them.", "values": {"magnetic_order": "ferromagnetic", "kind_of_order_is_decided_in_this_method": true, "net_moment_μB_per_formula_unit": 1.0, "magnetisation_T": 0.094, "site_moments_μB": {"Re": 0.44, "O1": 0.04}, "spin_polarisation_at_fermi_level_percent": 100, "whole_band_gap_of_the_insulating_spin_eV": 2.76, "with_spin_orbit": {"sizes_of_spin_moments_μB": {"Re": 0.42}, "net_spin_moment_μB_per_formula_unit": 0.95}, "without_it_on_the_same_k_points": {"sizes_of_spin_moments_μB": {"Re": 0.44}, "net_spin_moment_μB_per_formula_unit": 1.0}, "list_of_orders": [{"order": "parallel spins", "energy_meV_per_magnetic_atom": 0}, {"order": "spins opposed in all of the Re–Re pairs at 5.53 Å, all at 5.55 Å and none at 5.62 Å", "energy_meV_per_magnetic_atom": 9.7}, {"order": "spins opposed in all of the Re–Re pairs at 5.53 Å, all at 5.55 Å and all at 5.62 Å", "energy_meV_per_magnetic_atom": 10.4}, {"order": "spins opposed in all of the Re–Re pairs at 5.53 Å, none at 5.55 Å and half at 5.62 Å", "energy_meV_per_magnetic_atom": 10.7}]}, "structure": {"cell": {"a": 5.538, "c": 8.071}, "sites": [["Sr", "4d", 0, 0.5, 0.25], ["Zn", "2a", 0, 0, 0], ["Re", "2b", 0, 0, 0.5], ["O", "4e", 0, 0, 0.2596], ["O", "8h", 0.219, 0.3023, 0]], "relaxed_in": "r²SCAN", "starting_structure": "a measured one from the Crystallography Open Database"}, "ground_state": {"method": "r²SCAN", "program": "dft", "energy_above_hull_meV_per_atom": 19}, "notes_on_the_results": {"notes": ["By their coarse meshes of k-points, the list's energies can be several meV off.", "This is the lowest state found from 14 collinear starts. The list's distances and energies, per Re, are from rougher runs with fewer k-points, on one structure close to the final one. With the two compared states relaxed and with the full k-points, the best other state lies 4.1 meV per Re higher. The list leaves out further states, from +14.4 up.", "Parallel spins gain 7.1 meV per Re on leaving the crystal's symmetry, under which the electrons share a degenerate level's orbitals equally. That comes from filling some of those orbitals rather than others, together with the distortion, and mostly from the filling if the atoms hardly move.", "A distortion to a lower symmetry strains the crystal by up to 0.4% and shifts atoms by up to 0.01 Å, which is averaged out in the structure that is given.", "It is a half-metal, with its gap in the minority spin."]}}